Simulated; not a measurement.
{"formula": "Ni12GaSb3", "space_group": "P4/mmm", "property": "Bader charges", "method": {"name": "r²SCAN, with Bader's analysis of the density", "program": "our DFT code", "known_error": "In our tests on over 100 crystals, our DFT code's and VASP's mean charges of an element differed by 0.01 e in the median, and by about 0.3 e at most, in perchlorates, where our DFT code's match a calculation with all the electrons."}, "notes": ["A Bader charge is not an oxidation state: in a salt it's usually smaller, and in an alloy it also counts how the atoms share the space.", "Our own script averages the atoms' charges, and gives any maximum of the density on a bond between two like atoms of a non-metal or metalloid to those atoms.", "Electrons between the atoms, as in an electride, count as an atom's unless the density has a maximum there.", "The values leave out spin–orbit coupling."], "structure": {"cell": {"a": 3.665, "c": 14.504}, "sites": [["Ni", "1a", 0, 0, 0], ["Ni", "1b", 0, 0, 0.5], ["Ni", "2g", 0, 0, 0.2472], ["Ni", "4i", 0, 0.5, 0.1175], ["Ni", "4i", 0, 0.5, 0.3726], ["Ga", "1c", 0.5, 0.5, 0], ["Sb", "1d", 0.5, 0.5, 0.5], ["Sb", "2h", 0.5, 0.5, 0.2423]], "relaxed_in": "r²SCAN", "starting_structure": "a calculated one from the Alexandria database"}, "values": {"mean_charges_e": {"Ni": -0.12, "Ga": 0.43, "Sb": 0.34}, "mean_basin_volumes_Å3": {"Ni": 11.3, "Ga": 11.4, "Sb": 16.0}}, "ground_state": {"method": "r²SCAN", "program": "our DFT code", "energy_above_hull_meV_per_atom": 21, "magnetic_order": "none"}, "run_times": {"this_property": ["Our DFT code, r²SCAN single point with Bader charges (16 atoms, 1,176 k-points): 41 s on 16 vCPUs (AMD EPYC)."]}}